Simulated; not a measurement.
{"formula": "LaNiAgSn2", "space_group": "P4/nmm", "property": "Bader charges", "method": {"name": "r²SCAN, with Bader's analysis of the density", "program": "our DFT code", "known_error": "In our tests on over 100 crystals, our DFT code's and VASP's mean charges of an element differed by 0.01 e in the median, and by about 0.3 e at most, in perchlorates, where our DFT code's match a calculation with all the electrons."}, "notes": ["Sites are numbered by element in the order of the structure's list, and are given only where an element's atoms differ by 0.05 e or more.", "A Bader charge is not an oxidation state: in a salt it's usually smaller, and in an alloy it also counts how the atoms share the space.", "Our own script averages the atoms' charges, and gives any maximum of the density on a bond between two like atoms of a non-metal or metalloid to those atoms.", "Electrons between the atoms, as in an electride, count as an atom's unless the density has a maximum there.", "The values leave out spin–orbit coupling."], "structure": {"origin_choice": 2, "cell": {"a": 4.541, "c": 10.727}, "sites": [["La", "2c", 0.25, 0.25, 0.2585], ["Ni", "2c", 0.25, 0.25, 0.6124], ["Ag", "2a", 0.75, 0.25, 0], ["Sn", "2b", 0.75, 0.25, 0.5], ["Sn", "2c", 0.25, 0.25, 0.8451]], "relaxed_in": "r²SCAN", "starting_structure": "a calculated one from the Open Quantum Materials Database"}, "values": {"mean_charges_e": {"La": 1.52, "Ni": -0.66, "Ag": -0.44, "Sn": -0.21}, "charges_of_unlike_sites_e": {"Sn1": -0.1, "Sn2": -0.33}, "mean_basin_volumes_Å3": {"La": 23.3, "Ni": 16.9, "Ag": 22.0, "Sn": 24.2}}, "ground_state": {"method": "r²SCAN", "program": "our DFT code", "energy_above_hull_meV_per_atom": 0, "magnetic_order": "none"}, "run_times": {"this_property": ["Our DFT code, r²SCAN single point with Bader charges (10 atoms, 384 k-points): 28 s on 4 vCPUs (AMD EPYC)."]}}